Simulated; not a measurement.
{"formula": "CaAgMoCl6", "space_group": "P-31c", "property": "magnetic ground state among collinear orders", "method": {"name": "r²SCAN+U+rVV10 (U = 2.7 eV on Mo)", "program": "dft", "known_error": "On oxides and halides with a U in our tests, it told rightly whether a magnet has a net moment or is an antiferromagnet in 158 of 184, missed measured ordered moments by 0.3 μB on average, and gave an order to 10 of 11 that really have none. Its competing phases and elements may have used any of our builds. Put on one zero, their energies agreed within 0.13 meV per atom in nine of ten, but about one magnetic run in fifty ended in another state."}, "notes": ["The moments are spins alone, and a site's is that within a sphere whose radius is about 0.4 of its atom's shortest bond. That holds only a third to three quarters of a 4d or 5d ion's spin."], "caution": "Some of these results are doubtful; see the notes after them.", "values": {"magnetic_order": "ferromagnetic", "kind_of_order_is_decided_in_this_method": false, "net_moment_μB_per_formula_unit": 3.0, "magnetisation_T": 0.16, "site_moments_μB": {"Mo": 2.16}, "list_of_orders": [{"order": "spins opposed in 2/3 of the Mo–Mo pairs at 6.62 Å and 1/3 at 6.97 Å", "energy_meV_per_magnetic_atom": 0.0}, {"order": "parallel spins", "energy_meV_per_magnetic_atom": 0}, {"order": "spins opposed in 2/3 of the Mo–Mo pairs at 6.62 Å and half at 6.97 Å", "energy_meV_per_magnetic_atom": 0.2}, {"order": "spins opposed in 2/3 of the Mo–Mo pairs at 6.62 Å and 2/3 at 6.97 Å", "energy_meV_per_magnetic_atom": 0.3}]}, "structure": {"cell": {"a": 6.622, "c": 11.656}, "sites": [["Ag", "2b", 0, 0, 0], ["Ca", "2c", "1/3", "2/3", 0.25], ["Mo", "2d", "2/3", "1/3", 0.25], ["Cl", "12i", 0.0275, 0.3617, 0.6269]], "relaxed_in": "r²SCAN+U+rVV10 (U = 2.7 eV on Mo)", "starting_structure": "a calculated one from the Alexandria database"}, "ground_state": {"method": "r²SCAN+U+rVV10", "program": "dft", "energy_above_hull_meV_per_atom": 19}, "notes_on_the_results": {"notes": ["By their coarse meshes of k-points, the list's energies can be several meV off.", "The lowest orders that were compared lie within 1 meV per magnetic atom of each other, so in this method the crystal would order only below about 10 K, if at all, unless other pairs of spins couple more strongly.", "The magnetic order is undecided, since the lowest states are too close to rank with confidence. One of them has opposed spins and no net moment, and the values are for another.", "This is the lowest state found from seven collinear starts. The list's distances and energies, per Mo, are from rougher runs with fewer k-points, on the structure relaxed from parallel spins. With the full k-points, and relaxed only where that promised a gain, the best other state lies within 0.1 meV per Mo of it. The gap depends on the order: in r²SCAN+U+rVV10 and on the same k-points, another state, with opposed spins and no net moment, has a gap that is 0.15 eV wider. The list leaves out further states, from +0.4 up.", "The gap in r²SCAN+U+rVV10 may be too narrow, but a U on Mo or W can also open a gap in a crystal that is really a metal."]}}